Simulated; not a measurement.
{"material": "amorphous Zr₆₁Nb₂₀Hf₁₉ oxide", "family": "optical oxide films and glasses", "design": {"base": "Zr", "second": "Nb", "second_percent": 20, "third": "Hf", "third_percent": 19, "fourth": null, "fourth_percent": 0}, "nominal_atomic_percent": {"Hf": 6.13, "Nb": 6.45, "O": 67.74, "Zr": 19.68}, "method": "One cell of this glass, which learned potentials quenched from the melt and DFT then relaxed. One cell's values scatter about the glass's. Springs kept the hot anions from pairing. So fast a quench leaves more disorder than a real glass has, and the composition may really crystallise or unmix. VASP then calculated the cells in r²SCAN+rVV10 at one k-point, without spin. A cell counts as relaxed if no force is over 0.15 eV/Å. A learned potential proposes how the ions follow a strain or a field, and directions in which it slides are pinned. That can leave one cell's modulus a fifth too high. The moduli are Voigt's averages, an upper bound. Neighbours are counted within 1.32 times the cation's usual distance to its three nearest anions, and their means are over the cations. The mean bond length averages each kind of bond's median. The formation energy is from the elements' crystals and molecules, whose runs had their own cutoff and k-meshes, with no correction. The electrons' responses are plain r²SCAN's. The spectrum is of independent electrons on a finer mesh, with the empty bands raised by HSE06's shift. Tauc's line is fitted where α is 30,000 to 200,000 per cm, and no gap is given where it ends well below the cells' lowest transitions. The index is at 633 nm, from ε∞ in a finite field, with that spectrum's dispersion.", "check_against_measurements": {"summary": "Against measurements on dense films and bulk glasses of oxides and oxynitrides, this method's mean error, and its root-mean-square error in a change, were: density 1% low and 5% (45 cases); Young's modulus 18% low and 21% (29 cases); index 1% high and 3% (34 cases); dielectric constant κ 3% low and 37% (76 cases); Tauc gap 13% low and 23% (31 cases, and 1 with no value). Over amorphous materials of all sorts, they were 1% high and 2% for 50 bond lengths, and 1% high and 13% for 53 coordination numbers. No formation energy or thermal conductivity was compared.", "properties": {"density": {"bar": "met", "least_change_taken_as_resolved": "12%"}, "Young's modulus": {"bar": "missed, with an error in a change of 21% (23% among films), against a bar of 11% and 64% for predicting no change", "least_change_taken_as_resolved": "26%"}, "refractive index": {"bar": "missed, with an error in a change of 4.1% among films, against a bar of 3.5% and 19% for predicting no change", "least_change_taken_as_resolved": "7%"}, "dielectric constant κ": {"bar": "missed, with an error in a change of 37% (45% among films), against a bar of 15% and 90% for predicting no change", "least_change_taken_as_resolved": "57%"}, "Tauc gap": {"bar": "missed, with an error in a change of 23%, against a bar of 9% and 39% for predicting no change", "least_change_taken_as_resolved": "26%"}, "mean bond length": {"bar": "missed, with an error in a change of 2.7% among films, against a bar of 2% and 22% for predicting no change", "least_change_taken_as_resolved": "4%"}, "mean coordination number": {"bar": "missed, with an error in a change of 13% (15% among films), against a bar of 10% and 69% for predicting no change", "least_change_taken_as_resolved": "17%"}}}, "known_limit": "In the comparison with measurements, five of nine films with much La or Zr had a calculated κ of 1.6 to 1.8 times the measured one, though two of LaLuO₃ had a third too little. So a rise in κ that comes from adding either may not be real.", "atoms_in_the_cell": {"Hf": 6, "Nb": 6, "O": 67, "Zr": 20}, "density_g_per_cm3": 6.025, "youngs_modulus_gpa": 105.414, "mean_coordination": 6.219, "mean_bond_length_angstrom": 2.093, "formation_energy_ev_per_atom": -3.511, "bulk_modulus_gpa": 116.554, "shear_modulus_gpa": 39.064, "failures": [], "structure_from_the_learned_potential": {"cubic_cell_side_angstrom": 10.767, "positions_angstrom": {"Hf": [[5.599, 0.607, 8.144], [2.463, 1.758, 7.495], [8.152, 2.788, 10.374], [5.757, 6.491, 6.316], [7.213, 5.94, 9.051], [1.118, 6.693, 0.727]], "Nb": [[2.596, 7.475, 7.24], [4.284, 5.0, 1.449], [7.279, 3.783, 6.81], [6.719, 0.156, 4.754], [8.046, 5.781, 1.455], [9.097, 0.157, 8.259]], "O": [[7.295, 7.247, 10.626], [8.072, 9.833, 0.602], [5.735, 7.3, 8.241], [1.514, 0.32, 6.321], [1.882, 2.477, 1.235], [1.867, 0.567, 9.077], [3.345, 8.652, 5.787], [10.65, 5.073, 7.181], [1.897, 3.158, 9.109], [3.472, 2.048, 4.576], [7.411, 4.654, 10.762], [4.428, 1.008, 1.26], [5.324, 8.742, 1.1], [6.08, 5.9, 1.941], [2.63, 7.823, 10.715], [9.68, 6.532, 0.756], [5.809, 4.531, 8.316], [4.13, 3.544, 0.241], [3.41, 3.559, 7.018], [8.419, 4.049, 8.564], [8.811, 4.663, 2.7], [10.615, 0.486, 1.634], [6.409, 2.076, 4.63], [0.25, 8.636, 0.458], [8.686, 2.064, 1.565], [8.62, 3.592, 5.473], [10.171, 9.664, 9.138], [4.012, 0.575, 6.84], [1.291, 0.364, 3.812], [6.415, 3.253, 2.316], [5.785, 4.492, 5.68], [1.204, 7.236, 5.863], [2.495, 5.4, 1.4], [9.007, 7.058, 8.78], [3.771, 6.207, 5.787], [6.721, 0.648, 2.371], [6.375, 10.363, 6.407], [7.46, 10.279, 8.634], [10.533, 2.891, 3.736], [2.206, 10.405, 0.634], [2.803, 9.21, 3.423], [0.761, 5.629, 9.84], [7.601, 5.843, 6.956], [9.74, 6.261, 4.976], [6.85, 2.101, 7.415], [4.962, 10.725, 4.066], [9.456, 0.495, 6.502], [10.108, 3.573, 0.11], [9.467, 1.737, 9.175], [8.718, 0.987, 4.133], [1.148, 7.457, 2.674], [0.926, 7.892, 8.204], [9.104, 8.563, 6.18], [6.654, 1.505, 10.146], [7.423, 9.465, 3.699], [4.166, 3.948, 3.076], [3.119, 6.024, 8.295], [0.734, 2.748, 6.301], [4.162, 1.98, 8.951], [5.025, 10.086, 9.654], [3.232, 8.804, 8.486], [6.524, 7.417, 4.796], [4.122, 6.744, 3.075], [7.914, 7.382, 2.514], [4.713, 5.947, 10.449], [9.987, 9.266, 3.239], [1.824, 4.939, 4.517]], "Zr": [[9.075, 8.263, 10.422], [10.129, 7.09, 7.037], [3.604, 4.086, 5.106], [0.022, 1.212, 5.16], [2.95, 1.511, 10.683], [7.974, 2.892, 3.437], [0.03, 2.506, 1.72], [6.077, 10.681, 0.558], [4.968, 1.98, 2.984], [1.16, 9.65, 2.28], [8.753, 10.691, 2.318], [3.057, 10.621, 4.995], [5.853, 7.732, 2.812], [3.955, 4.269, 9.007], [2.531, 7.289, 4.185], [0.106, 4.07, 8.998], [8.818, 7.964, 4.334], [4.566, 7.97, 9.96], [10.753, 4.473, 5.205], [1.535, 9.416, 9.661]]}}, "structure_relaxed_by_dft": {"cubic_cell_side_angstrom": 10.764, "positions_angstrom": {"Hf": [[5.586, 0.599, 8.142], [2.454, 1.764, 7.48], [8.137, 2.779, 10.386], [5.763, 6.489, 6.327], [7.219, 5.929, 9.058], [1.118, 6.685, 0.722]], "Nb": [[2.609, 7.491, 7.226], [4.298, 5.003, 1.448], [7.27, 3.776, 6.806], [6.723, 0.159, 4.754], [8.046, 5.776, 1.461], [9.078, 0.15, 8.248]], "O": [[7.305, 7.228, 10.636], [8.055, 9.815, 0.618], [5.746, 7.296, 8.249], [1.505, 0.316, 6.317], [1.878, 2.471, 1.221], [1.858, 0.582, 9.063], [3.359, 8.65, 5.79], [10.651, 5.074, 7.172], [1.906, 3.166, 9.094], [3.469, 2.042, 4.577], [7.406, 4.646, 0.002], [4.427, 1.002, 1.268], [5.324, 8.724, 1.093], [6.085, 5.907, 1.947], [2.623, 7.817, 10.704], [9.685, 6.524, 0.763], [5.809, 4.532, 8.297], [4.122, 3.537, 0.237], [3.407, 3.565, 7.011], [8.414, 4.042, 8.562], [8.821, 4.662, 2.715], [10.61, 0.486, 1.623], [6.408, 2.085, 4.632], [0.253, 8.625, 0.451], [8.681, 2.057, 1.557], [8.613, 3.596, 5.469], [10.162, 9.664, 9.131], [4.001, 0.57, 6.837], [1.292, 0.36, 3.804], [6.406, 3.273, 2.305], [5.781, 4.496, 5.673], [1.212, 7.241, 5.861], [2.503, 5.408, 1.404], [9.007, 7.047, 8.785], [3.772, 6.211, 5.788], [6.723, 0.668, 2.386], [6.368, 10.351, 6.406], [7.449, 10.25, 8.636], [10.533, 2.881, 3.742], [2.205, 10.403, 0.625], [2.812, 9.202, 3.42], [0.76, 5.623, 9.825], [7.597, 5.831, 6.956], [9.737, 6.268, 4.983], [6.846, 2.088, 7.42], [4.962, 10.718, 4.067], [9.42, 0.52, 6.491], [10.095, 3.564, 0.103], [9.435, 1.723, 9.178], [8.714, 0.991, 4.123], [1.147, 7.454, 2.669], [0.933, 7.896, 8.2], [9.115, 8.574, 6.195], [6.652, 1.48, 10.151], [7.416, 9.467, 3.692], [4.156, 3.94, 3.071], [3.165, 6.066, 8.31], [0.733, 2.747, 6.298], [4.169, 1.98, 8.939], [5.011, 10.084, 9.657], [3.229, 8.826, 8.48], [6.545, 7.408, 4.805], [4.131, 6.736, 3.076], [7.916, 7.372, 2.525], [4.724, 5.932, 10.453], [9.982, 9.262, 3.243], [1.824, 4.947, 4.517]], "Zr": [[9.069, 8.264, 10.423], [10.135, 7.093, 7.048], [3.613, 4.102, 5.101], [0.017, 1.205, 5.158], [2.957, 1.512, 10.669], [7.968, 2.892, 3.428], [0.033, 2.505, 1.722], [6.056, 10.663, 0.574], [4.964, 1.98, 2.987], [1.161, 9.646, 2.276], [8.751, 10.691, 2.314], [3.059, 10.628, 4.984], [5.854, 7.745, 2.822], [3.952, 4.271, 9.003], [2.527, 7.285, 4.173], [0.095, 4.062, 8.988], [8.814, 7.964, 4.344], [4.549, 7.96, 9.939], [10.744, 4.477, 5.198], [1.527, 9.423, 9.648]]}}, "run_times": ["melt and quench on the learned potential PET-MAD-S 1.6 (with VASP's single points, to correct its pressure), 6 runs (96 to 103 atoms): 9,062 to 9,975 s each on 4 vCPUs (AMD EPYC).", "r²SCAN+rVV10 relaxation in VASP, 6 runs (96 to 103 atoms): 265 to 655 s each on 16 vCPUs (AMD EPYC, Intel Xeon).", "r²SCAN response to a field in VASP, 4 runs (96 to 99 atoms): 1,309 to 3,157 s each on 16 vCPUs (AMD EPYC, Intel Xeon).", "r²SCAN+rVV10 force constants in VASP, 4 runs (96 to 99 atoms): 535 to 804 s each on 16 vCPUs (AMD EPYC, Intel Xeon).", "r²SCAN+rVV10 elastic constants in VASP, 5 runs (96 to 103 atoms): 734 to 1,347 s each on 16 vCPUs (AMD EPYC, Intel Xeon).", "HSE06 levels in VASP, 4 runs (96 to 99 atoms): 170 to 350 s each on 16 vCPUs (Intel Xeon).", "r²SCAN optical spectrum in VASP, 4 runs (96 to 99 atoms): 591 to 814 s each on 16 vCPUs (Intel Xeon).", "r²SCAN+rVV10 elastic constants in VASP, with no result: 1,836 s on 16 vCPUs (AMD EPYC)."]}